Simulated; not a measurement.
{"formula": "Ba2AgHfS5", "space_group": "Cmc2_1", "property": "Bader charges", "method": {"name": "r²SCAN+rVV10, with Bader's analysis of the density", "program": "our DFT code", "known_error": "In our tests on over 100 crystals, our DFT code's and VASP's mean charges of an element differed by 0.01 e in the median, and by about 0.3 e at most, in perchlorates, where our DFT code's match a calculation with all the electrons."}, "notes": ["Sites are numbered by element in the order of the structure's list, and are given only where an element's atoms differ by 0.05 e or more.", "A Bader charge is not an oxidation state: in a salt it's usually smaller, and in an alloy it also counts how the atoms share the space.", "Our own script averages the atoms' charges, and gives any maximum of the density on a bond between two like atoms of a non-metal or metalloid to those atoms.", "Electrons between the atoms, as in an electride, count as an atom's unless the density has a maximum there.", "The values leave out spin–orbit coupling."], "values": {"mean_charges_e": {"Ag": 0.43, "Ba": 1.47, "Hf": 2.26, "S": -1.13}, "charges_of_unlike_sites_e": {"S1": -1.07, "S2": -1.27, "S3": -1.26, "S4": -1.24, "S5": -0.79}, "mean_basin_volumes_Å3": {"Ag": 20.9, "Ba": 25.3, "Hf": 12.7, "S": 27.9}}, "structure": {"cell": {"a": 3.905, "b": 18.152, "c": 12.642}, "sites": [["Ag", "4a", 0, 0.0391, 0], ["Ba", "4a", 0, 0.3708, 0.1383], ["Ba", "4a", 0, 0.3833, 0.7548], ["Hf", "4a", 0, 0.2896, 0.438], ["S", "4a", 0, -0.0028, 0.1782], ["S", "4a", 0, 0.1539, 0.4436], ["S", "4a", 0, 0.1986, 0.0739], ["S", "4a", 0, 0.2114, 0.8035], ["S", "4a", 0, 0.4327, 0.3966]], "relaxed_in": "r²SCAN+rVV10", "starting_structure": "a calculated one from the Alexandria database"}, "ground_state": {"method": "r²SCAN+rVV10", "program": "our DFT code", "energy_above_hull_meV_per_atom": 98, "magnetic_order": "none"}, "run_times": {"this_property": ["Our DFT code, r²SCAN+rVV10 single point with Bader charges (18 atoms, 240 k-points): 55 s on 16 vCPUs (Intel Xeon)."]}}